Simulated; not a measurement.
{"formula": "NaAgZn2F6", "space_group": "C2/c", "property": "spin–orbit splittings at the band edges", "method": {"name": "r²SCAN with spin–orbit coupling", "program": "dft", "known_error": "In our tests on 11 semiconductors with no atom heavier than tellurium, r²SCAN's split-off energies were typically 5% under the measured ones (in Carrier and Wei, arXiv:cond-mat/0403409), while its gaps are usually too narrow, and its spin splittings have had only one test against measurement (Sakano et al., arXiv:1205.3005)."}, "notes": ["The bands, and so the gap, were made self-consistent with spin–orbit coupling, with no atom moved.", "The crystal has an inversion, which with time reversal keeps every level twofold, so no band's spins are split.", "Coordinates of k are in the reciprocal axes of the conventional cell.", "The remaining notes are on the crystal's structure and ground state.", "r²SCAN puts Cu's and Ag's filled d levels too high, so such a compound's gap is typically 1 to 2 eV too narrow, and can close."], "values": {"r²SCAN_gap_without_the_coupling_eV": 2.66, "r²SCAN_gap_with_the_coupling_eV": 2.56, "valence_top_at": "near k = (0.67, 0, 0.42)", "conduction_bottom_at": "Γ", "valence_spin_splitting_meV": 0, "valence_spin_splitting_coefficient_α_eV_Å": 0, "conduction_spin_splitting_meV": 0, "conduction_spin_splitting_coefficient_α_eV_Å": 0}, "structure": {"cell": {"a": 11.014, "b": 8.699, "c": 5.517, "beta": 95.06}, "sites": [["Na", "4e", 0, 0.0898, 0.25], ["Ag", "4e", 0, 0.6598, 0.25], ["Zn", "8f", 0.2456, 0.3917, 0.1763], ["F", "8f", 0.1093, 0.1117, 0.6104], ["F", "8f", 0.1501, 0.4709, 0.4489], ["F", "8f", 0.1539, 0.2041, 0.093]], "relaxed_in": "r²SCAN", "starting_structure": "a calculated one from the Alexandria database"}, "ground_state": {"method": "r²SCAN", "program": "dft", "energy_above_hull_meV_per_atom": 61, "magnetic_order": "none"}, "notes_on_the_results": {"notes": ["Without the coupling, neither edge is a threefold level that lies clear of the other bands, so no split-off energy is given."]}, "run_times": {"this_property": ["r²SCAN+SOC single point with band energies (20 atoms, 32 k-points, with a search for the band edges over many further k-points): 18 s on 16 vCPUs (Intel Xeon)."]}}